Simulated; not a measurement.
{"formula": "SrMg2MoN4", "space_group": "Pmn2_1", "property": "band gap", "method": {"name": "HSE06, without phonons or spin–orbit coupling, but for the values that name the coupling", "program": "dft", "known_error": "In our tests on 150 semiconductors to which it gave 1 to 4 eV, HSE06 missed the measured gap by 0.3 eV on average, and was up to about 1 eV too narrow in ionic ones."}, "notes": ["HSE06's band edges were sought on its k-mesh, at points where the ground state's bands lie at or near their edges, and where its own levels pointed to a narrower gap. So a place that symmetry doesn't fix is usually taken from those bands, and is only rough.", "Coordinates of k are in the reciprocal axes of the conventional cell."], "structure": {"cell": {"a": 7.458, "b": 5.736, "c": 5.467}, "sites": [["Sr", "2a", 0, 0.1821, 0], ["Mg", "4b", 0.2467, 0.3286, 0.4843], ["Mo", "2a", 0, 0.8035, 0.4766], ["N", "2a", 0, 0.1313, 0.5218], ["N", "2a", 0, 0.7565, 0.1394], ["N", "4b", 0.2009, 0.6647, 0.6103]], "relaxed_in": "r²SCAN", "starting_structure": "a calculated one from the Alexandria database"}, "values": {"band_gap_eV": 3.97, "gap_type": "indirect", "valence_top_at": "zone-boundary point k = (0, 0.5, 0)", "conduction_bottom_at": "near k = (0.5, 0.23, 0.5)", "least_direct_gap_eV": 4.17, "least_direct_gap_at": "Γ", "band_gap_with_spin_orbit_eV": 3.96}, "ground_state": {"method": "r²SCAN", "program": "dft", "energy_above_hull_meV_per_atom": 25, "band_gap_eV": 3.19, "magnetic_order": "none"}, "notes_on_the_results": {"notes": ["The gap with spin–orbit coupling is HSE06's, less the 0.01 eV that the coupling takes from the gap in r²SCAN on this structure."]}, "run_times": {"this_property": ["HSE06 single point with band energies (16 atoms, 24 k-points, bands at 10 k-points): 35 s on 16 vCPUs (AMD EPYC).", "r²SCAN+SOC single point with band energies (16 atoms, 36 k-points, with a search for the band edges over many further k-points): 54 s on 16 vCPUs (AMD EPYC).", "Together these used 24 vCPU-minutes.", "Of these, the runs added for a study of the band edges with spin–orbit coupling (methods run: r²SCAN+SOC) used 14 vCPU-minutes.", "A calculation may also rest on runs that weren't added for it."]}}